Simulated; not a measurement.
{"formula": "Bi2Te2S", "space_group": "R-3m", "property": "barrier to an ion's migration", "of": {"ion": "S", "charge": -2, "mechanism": "vacancy", "path": "the easiest"}, "method": {"name": "HSE06 in a supercell, on paths from nudged elastic bands in the learned potential PET-MAD", "program": "The DFT code, with UPET 0.3.1 and ASE 3.30 for the paths", "known_error": "In our tests on 21 barriers of charged defects in insulators, nearly all of them vacancies, HSE06 missed the measured one by 0.16 eV on average and was too low in 17, where r²SCAN missed by 0.13 eV."}, "notes": ["The barrier is the least energy, above the lowest form of one isolated vacancy, at which the hops that were found join into an endless path. The energy to make the vacancy, its binding to other defects, and zero-point motion are left out.", "The potential's own values and the size corrections come from structures that the learned potential PET-MAD relaxed and DFT didn't. The potential was trained on r²SCAN, and has no notion of charge.", "Each energy has its own size correction, for the strain between the defect and its periodic copies, which the potential finds in a cell of 320 atoms.", "HSE06 samples the supercell's whole zone with a mesh of 4 k-points.", "The search follows a limited number of forms and hops, and can miss a lower path.", "Fixed settings of the search for hops, unless a run says otherwise: BFGS relaxes the defect's forms to 0.015 eV/Å or for 150 steps, whichever comes first. A band starts with 5 to 9 images between its ends, and has springs of 1 eV/Å² and the improved tangent. FIRE moves it to 0.3 eV/Å or for 25 steps, and then, with its top image climbing and looser limits for the others, to 0.04 eV/Å or for 80 steps. A band that passes a resting place is split there. A top image that hasn't settled is then moved on its own, by BFGS. A hop is given up if its ends relax to other places, if over 0.12 eV/Å is left on its top image, or if an atom jumps over 2.2 Å between images. In a larger cell BFGS relaxes each form and saddle to 0.01 eV/Å or for 110 steps, with a saddle kept from moving along its band. Any band still running 120 minutes into the search is stopped, and so is any relaxation at 180 minutes.", "Fixed settings of DFT's correction of a hop: it takes up to 10 quasi-Newton steps, which start from the potential's force constants and move no atom over 0.2 Å. They end once the next is predicted to change the energy by under 0.02 eV, or 0.06 after the last that is allowed, and that change is added. A saddle whose first forces reach 0.15 eV/Å (rms) is also tested by a step off it, if any step is left. HSE06 takes its own such steps after the semilocal functional's, from that one's geometry and force constants wherever it has settled the cell.", "The values leave out spin–orbit coupling.", "The remaining notes are on the crystal's structure and ground state.", "The ground state's two gaps alone don't show whether spin–orbit coupling has inverted the bands.", "Without spin–orbit coupling, the gap in r²SCAN+rVV10 of a compound of Pb, Bi or Po can be far wider than the real one, as it is in PbTe and Bi₂Te₃.", "With spin–orbit coupling a gap in r²SCAN+rVV10 is usually too narrow, unless the bands are inverted, so it needn't be nearer the real one than the gap without."], "caution": "Some of these results are doubtful; see the notes after them.", "structure": {"cell": {"a": 4.256, "c": 30.538}, "sites": [["Bi", "6c", 0, 0, 0.3901], ["Te", "6c", 0, 0, 0.2185], ["S", "3a", 0, 0, 0]], "relaxed_in": "r²SCAN+rVV10", "starting_structure": "a measured one from the Crystallography Open Database"}, "values": {"barrier_eV": 1.45, "path_crosses_the_crystal": "in the ab plane", "hops_calculated_in_DFT": [{"between": "two S sites", "length_Å": 4.26, "direction": "along a", "saddle_above_the_lowest_form_eV": 1.45}], "neighbours_of_the_moving_ion": {"at_the_limiting_saddle": "2 Bi at 2.64 Å, 4 more Bi at 3.52 Å and 2 Te at 3.80 Å", "nearest_other_atom_there": "S at 3.73 Å", "nearest_Bi_there_had_they_not_moved": "2.12 Å", "nearest_Bi_when_it_is_on_its_lattice_site": "6 at 3.01 Å"}, "size_correction_in_the_barrier_eV": -0.01, "by_the_learned_potential_alone": {"barrier_eV": 1.6, "energies_along_the_limiting_hop_without_size_correction_eV": [0.0, 0.23, 0.8, 1.36, 1.62, 1.37, 0.8, 0.23, 0.0], "limiting_hop_bows_by_Å": 0.0}}, "ground_state": {"method": "r²SCAN+rVV10", "program": "dft", "energy_above_hull_meV_per_atom": 0, "magnetic_order": "none"}, "notes_on_the_results": {"notes": ["The supercell has 80 atoms and repeats every 14.1 Å, with the crystal's lattice held. The vacancy is made by removing S²⁻, against a uniform background charge, so no polaron goes with it. The lattice is r²SCAN+rVV10's, and HSE06's own could give another barrier. Nothing is added to HSE06 for the dispersion forces that the ground state's method has. The potential has no notion of charge, so its own energies may be those of another charge.", "For comparison, r²SCAN+rVV10 by the DFT code puts the limiting saddle 1.50 eV above the same form of the vacancy, with the same correction for the cell's size, where HSE06 has 1.45.", "On the vacancy as r²SCAN+rVV10 had relaxed it, HSE06 found forces of 0.12 eV/Å (rms), and took 1 step, which moved atoms by up to 0.07 Å. On the saddle as r²SCAN+rVV10 had relaxed it, HSE06 found forces of 0.12 eV/Å (rms), and took 1 step, which moved atoms by up to 0.04 Å.", "To the potential this lattice is squeezed, with a mean pressure of 0.7 GPa, which can shift its own values.", "In the supercell the potential has 1.62 eV for the saddle that limits its own easiest path, and on the same structures, with no atom moved, a second potential, PET-OMat, has 1.42 eV.", "The remaining notes are on the crystal's structure and ground state.", "Learned potentials relaxed some other structures of this formula and put them higher, and DFT didn't calculate them, so one may still be lower."]}, "run_times": {"this_property": ["HSE06 single point (5 atoms, 50 k-points): 9 s on 16 vCPUs (AMD EPYC).", "HSE06 single point, 4 runs (79 atoms, 4 k-points, charged cell): 82 s to 2.2 min each on 32 vCPUs (AMD EPYC), summing to 7.0 min.", "r²SCAN+rVV10 single point (5 atoms, 50 k-points): 5 s on 4 vCPUs (AMD EPYC).", "r²SCAN+rVV10 single point, 4 runs (79 atoms, 4 k-points, charged cell): 21 to 30 s each on 16 vCPUs (AMD EPYC), summing to 1.7 min.", "The learned potential PET-MAD, relaxations and nudged elastic bands for a vacancy's hops (79 atoms, at least 1 path, minima and saddles relaxed again with 319 atoms): 52 s on 16 vCPUs (Intel Xeon).", "The learned potential PET-MAD, finite-difference Hessian to precondition DFT's steps, 2 runs (79 atoms): 62 to 66 s each on 4 vCPUs (AMD EPYC).", "Together these used 4.6 vCPU-hours."]}}